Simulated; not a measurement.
{"formula": "IrPtZn6", "space_group": "Fmmm", "property": "electric field gradients and quadrupole couplings", "method": {"name": "r²SCAN", "program": "dft", "known_error": "These runs use's own PAW data, which differ from the ground state's."}, "notes": ["The gradients are for atoms at rest. Vzz is the tensor's principal value of largest size. A coupling is the size of eQVzz/h, for the isotope's tabulated quadrupole moment Q (Stone, IAEA, INDC(NDS)-0833, 2021). A site's number counts its element's sites in the structure's order.", "Spin–orbit coupling is left out, which can move the gradients at and beside Ir and Pt. In our tests it moved some heavy elements' by next to nothing, and Bi's in Bi₂Se₃ by over half.", "We haven't compared a gradient at Pt with measurement, so the known error doesn't cover it."], "caution": "Some of these results are doubtful; see the notes after them.", "structure": {"cell": {"a": 5.723, "b": 7.388, "c": 10.62}, "sites": [["Ir", "4a", 0, 0, 0], ["Pt", "4b", 0, 0, 0.5], ["Zn", "8i", 0, 0, 0.2473], ["Zn", "16j", 0.25, 0.25, 0.1215]], "relaxed_in": "r²SCAN", "starting_structure": "a calculated one from the Alexandria database"}, "values": {"sites": {"Ir": {"Vzz_1e21_V_per_m2": 13.5, "asymmetry": 0.84, "Vzz_axis": "along b", "isotope": "191Ir", "quadrupole_coupling_size_MHz": 266, "highest_NQR_line_MHz": 148}, "Pt": {"Vzz_1e21_V_per_m2": -20.8, "asymmetry": 0.56}, "Zn1": {"Vzz_1e21_V_per_m2": -6.79, "asymmetry": 0.33, "isotope": "67Zn", "quadrupole_coupling_size_MHz": 20.0, "highest_NQR_line_MHz": 5.89}, "Zn2": {"Vzz_1e21_V_per_m2": -2.28, "asymmetry": 0.99, "isotope": "67Zn", "quadrupole_coupling_size_MHz": 6.72, "highest_NQR_line_MHz": 1.78}}}, "ground_state": {"method": "r²SCAN", "program": "dft", "energy_above_hull_meV_per_atom": 103, "magnetic_order": "none"}, "notes_on_the_results": {"notes": ["By Löwdin's projections in the DFT code, Ir's d orbitals hold 8.60 electrons, and dxy + dx²−y² − (dxz + dyz)/2 − dz² is −0.06, with z along the axis of Vzz. These counts move charge from anions to cations, so they compare only between sites with like neighbours, and to about 0.03 electron. A positive imbalance makes Vzz more positive, but uneven p orbitals, which aren't counted, often outweigh it.", "The gradient at Pt is what is left of large parts that cancel.", "The gradient at Ir is less sure than the known error says.", "At Pt, Zn1 and Zn2, a coarser mesh of k-points may change the gradient by up to a quarter, or by 0.04 × 10²¹ V/m² where it is small.", "Where the asymmetry is near 1, Vzz's sign and axis say little."]}, "run_times": {"this_property": ["r²SCAN single point with electric field gradients (8 atoms, 3,888 k-points): 2.5 min on 4 vCPUs (Intel Xeon).", "r²SCAN single point with electric field gradients on a coarser k-mesh as a check (8 atoms, 1,620 k-points): 66 s on 4 vCPUs (Intel Xeon).", "r²SCAN single point (8 atoms, 972 k-points): 46 s on 4 vCPUs (Intel Xeon).", "Together these used 18 vCPU-minutes."]}}